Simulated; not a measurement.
{"fragment": "N", "formula": "N", "face": "Ru(0001)", "about": "Part of a network of reactions for the thermal atomic layer deposition of Ru on itself. The slab was cut from the crystal at rev-vdW-DF2's lattice (a = 2.711, c = 4.276 Å), and is 6.4 Å thick, with its lowest 50% of atoms held. In rev-vdW-DF2's tests of this slab with Cl, CO and an adatom, a finer k-mesh than the energies' moved an energy of adsorption by up to 0.01 eV (0.5%), a wider cell (where the site was the same) by 0.01 eV (0.6%), and more held layers by 0.07 eV (3.3%), where the percentages are of those energies' mean size.", "method": "Plane-wave PAW DFT. rev-vdW-DF2 made the structures and vibrations, from starts that learned potentials proposed, and r²SCAN+rVV10, optB88-vdW and RPBE are single points on those structures. optB88-vdW is close kin to rev-vdW-DF2, so their agreement shows little, and RPBE has no dispersion, so it binds large fragments too weakly. A star marks what is adsorbed. Each fragment is alone in its cell on a clean face, where a film that grows is crowded and rough. Energies are electronic, with no zero-point energy unless they say so. The slab is Ru64, with its lowest 32 atoms held, in a cell of 1.02 nm² by 20 Å, with a dipole correction. Its k-mesh is 2×2 shifted for structures and 3×3 shifted for energies, which are extrapolated from a Gaussian smearing of 0.2 eV. Each energy had a search for lower electronic states. rev-vdW-DF2's also tested for a magnet, and the other methods have spin only where it found one. Free molecules and solids were relaxed in rev-vdW-DF2 too, in cells and meshes of their own, and each method has one cutoff for them and the slab. Atoms count as bonded within 1.22 times the sum of their covalent radii plus 0.1 Å, and hollows of different stacking aren't told apart. Wavenumbers are with the slab held still, so by the reduced mass the stretch of a bond to one of its atoms is too low, by up to about half where that atom is much the lighter.", "search": "The learned potential PET-MAD relaxed 32 starts, which were made by docking it at random sites. Another learned potential relaxed 48 more starts. DFT relaxed 2 of the proposed structures.", "known_errors": ["Against 9 binding energies of H, O and small molecules on Ru, Rh and Ir, derived from measurements, the mean absolute error was 0.33 eV (29% of the mean size) in rev-vdW-DF2, 0.49 (43%) in r²SCAN+rVV10, 0.33 (29%) in optB88-vdW and 0.29 (25%) in RPBE. In rev-vdW-DF2, all of them were too strong. RPBE's error is mostly that of NH₃ and two alkanes, which it binds too weakly or not at all. In rev-vdW-DF2, 7 differences between them of over 0.2 eV (0.61 on average) were 25% off, and 100% had the right sign. So rev-vdW-DF2 missed our pass mark (0.2 eV and 25%, with differences under 50% off and 85% right in sign). Trends between faces are barely tested. No measured case had a halogen, a precursor or a large ligand, or was on Mo or a compound.", "A random 75 early fragments were searched again, about three times as hard and from another seed. In rev-vdW-DF2 that found a state over 0.1 eV lower (3% of a mean formation energy) in 6 of them, by at most 0.8 eV. The larger ones among them had had about 50 to 65 starts on PET-MAD, where later ones have 112."], "formation_energy_eV": {"reaction": "NH3(g) → N* + 1.5 H2(g)", "rev-vdW-DF2": -0.37, "r²SCAN+rVV10": -0.38, "optB88-vdW": -0.38, "RPBE": 0.05, "range": "0.43 eV, 146% of their mean size (0.01 eV without RPBE)", "signs": "differ, but only by RPBE's"}, "in_rev-vdW-DF2": {"bonded": "N to 3 Ru", "bonds_to_the_slab_Å": {"N1–Ru(s)": [1.92, 1.92, 1.92]}, "bader_charge_e": -0.87, "work_function_eV": {"clean": 5.3, "with_it": 5.36}, "d_band_centre_of_the_bonded_atoms_when_clean_eV": -1.46, "largest_move_of_a_slab_atom_Å": 0.11, "wavenumbers_cm-1": "475 475 534", "poses_and_their_eV_above_it_on_the_structures_mesh": [["N to 3 Ru", 0.0], ["N to 3 Ru", 0.63]], "structure_Å": "N1 0.00 0.00 1.04; Ru(s) -1.43 -0.83 0.07; Ru(s) 0.00 1.65 0.07; Ru(s) 1.43 -0.83 0.07"}, "run_times": ["a search for a fragment's poses with the learned potential PET-MAD (65 atoms): 30 s on 16 vCPUs (AMD EPYC).", "relaxations with a learned potential, and not DFT (65 atoms): 5 s on one shared H100.", "rev-vdW-DF2 relaxation of a slab, 3 runs (64 to 65 atoms): 29 to 32 s each on 16 vCPUs (AMD EPYC).", "rev-vdW-DF2 single point on a slab, with a search for lower electronic states, 3 runs (64 to 65 atoms): 18 to 251 s each on 16 vCPUs (AMD EPYC).", "r²SCAN+rVV10 single point on a slab, with a search for lower electronic states, 2 runs (64 to 65 atoms): 74 to 89 s each on 16 vCPUs (AMD EPYC).", "optB88-vdW single point on a slab, with a search for lower electronic states, 2 runs (64 to 65 atoms): 27 s each on 16 vCPUs (AMD EPYC).", "RPBE single point on a slab, with a search for lower electronic states, 2 runs (64 to 65 atoms): 25 to 27 s each on 16 vCPUs (AMD EPYC).", "rev-vdW-DF2 force constants of an adsorbate by finite differences in the DFT code (65 atoms): 60 s on 16 vCPUs (AMD EPYC)."]}